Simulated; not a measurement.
{"formula": "NiPd2Pt2", "space_group": "I4/mmm", "property": "electric field gradients and quadrupole couplings", "method": {"name": "r²SCAN", "program": "our DFT code", "known_error": "These runs use our DFT code's usual PAW data, as the ground state did."}, "notes": ["The gradients are for atoms at rest. Vzz is the tensor's principal value of largest size. A coupling is the size of eQVzz/h, for the isotope's tabulated quadrupole moment Q (Stone, IAEA, INDC(NDS)-0833, 2021).", "Spin–orbit coupling is left out, which can move the gradients at and beside Pt. In our tests it moved some heavy elements' by next to nothing, and Bi's in Bi₂Se₃ by over half.", "We haven't compared a gradient at Pt with measurement, so the known error doesn't cover it.", "The gradients are those of the magnetic state, whose order, uneven filling of the orbitals or slight distortion can give a site a gradient or an asymmetry that the structure's symmetry forbids. Where it makes a site's atoms differ, the largest is given. An NQR line leaves out the hyperfine field of that order, which would split it.", "The remaining notes are on the crystal's structure and ground state.", "r²SCAN can give a metal moments that are too large, or that the real one lacks, and can choose the wrong order."], "caution": "Some of these results are doubtful; see the notes after them.", "structure": {"cell": {"a": 2.737, "c": 19.079}, "sites": [["Ni", "2a", 0, 0, 0], ["Pd", "4e", 0, 0, 0.1972], ["Pt", "4e", 0, 0, 0.4093]], "relaxed_in": "r²SCAN", "starting_structure": "a guess, made by putting other elements into another crystal's structure, and relaxing or resizing it with learned potentials"}, "values": {"sites": {"Ni": {"Vzz_1e21_V_per_m2": 1.53, "asymmetry": 0.0, "isotope": "61Ni", "quadrupole_coupling_size_MHz": 5.99, "highest_NQR_line_MHz": 3.0}, "Pd": {"Vzz_1e21_V_per_m2": -1.01, "asymmetry": 0.0, "isotope": "105Pd", "quadrupole_coupling_size_MHz": 16.1, "highest_NQR_line_MHz": 4.83}, "Pt": {"Vzz_1e21_V_per_m2": 2.36, "asymmetry": 0.0, "Vzz_axis": "along c"}}}, "ground_state": {"method": "r²SCAN", "program": "our DFT code", "energy_above_hull_meV_per_atom": 0, "magnetic_order": "ferromagnetic"}, "notes_on_the_results": {"notes": ["At Pt, a coarser mesh of k-points changes the gradient by 7%.", "By Löwdin's projections in our DFT code, Pt's d orbitals hold 9.00 electrons, and dxy + dx²−y² − (dxz + dyz)/2 − dz² is −0.08, with z along the axis of Vzz. These counts move charge from anions to cations, so they compare only between sites with like neighbours, and to about 0.03 electron. A positive imbalance makes Vzz more positive, but uneven p orbitals, which aren't counted, often outweigh it.", "The gradient at Pd and Pt is what is left of large parts that cancel. In our repeats of gradients over 0.3 × 10²¹ V/m² that passed our other checks, our DFT code's and VASP's sizes differed by over a quarter at 3 of 36 sites of Pd.", "The gradient at Ni is less sure than the known error says. In our repeats of gradients over 0.3 × 10²¹ V/m² that passed our other checks, our DFT code's and VASP's sizes differed by over a quarter at 17 of 48 sites of Ni, against 4% of the sites of most other elements.", "At Ni and Pd, a coarser mesh of k-points may change the gradient by up to a quarter, or by 0.04 × 10²¹ V/m² where it is small."]}, "run_times": {"this_property": ["Our DFT code, r²SCAN single point with electric field gradients (5 atoms, 5,400 k-points, spin-polarised): 4.3 min on 4 vCPUs (Intel Xeon).", "Our DFT code, r²SCAN single point with electric field gradients on a coarser k-mesh as a check (5 atoms, 2,592 k-points, spin-polarised): 2.9 min on 4 vCPUs (Intel Xeon).", "Our DFT code, r²SCAN single point (5 atoms, 1,600 k-points, spin-polarised): 61 s on 4 vCPUs (AMD EPYC).", "Together these used 33 vCPU-minutes."]}}